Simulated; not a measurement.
{"reaction": "In(SiCl3)Cl2 → InCl2 + SiCl3", "what": "Loss of SiCl3 from dichloro(trichlorosilyl)indium as a radical, in the gas", "ligands": {"SiCl3": "trichlorosilyl"}, "about": "Each species is calculated as one uncharged molecule in vacuum, in its lowest form found, whatever its form in a real solid, liquid or vapour. Molecules are chosen to fill series, and some have never been made.", "series": ["Loss of SiCl3 from M(SiCl3)Cl2 as a radical, in the gas", "Loss of X from InCl2X as a radical, in the gas"], "method": {"program": "The DFT code, in Gaussian basis sets, with all electrons and scalar relativity (X2C).", "structures": "Shapes, conformers and spins were searched with the learned potential OrbMol-v2. The lowest few of each spin were then relaxed in PBE0-D3(BJ), which also gave the harmonic vibrations. That used x2c-TZVPPall on C and H, and the energies' basis on other atoms.", "energies": "Single points on those structures, each with a search for lower electronic states, in x2c-TZVPPall (quadruple zeta from K on) with added diffuse functions, and with no counterpoise correction. Open shells are unrestricted, and so is a singlet where that lowers it. Each species has the spin that is lowest in ωB97M-V, which is the main method. ωB97M(2) is a double hybrid.", "CCSD(T)": "On restricted Hartree–Fock orbitals, in x2c-TZVPPall, plus MP2's change on going to x2c-QZVPPall with added diffuse functions. Hf to Hg instead have cc-pwCVTZ-PP and cc-pwCVQZ-PP, with core potentials. The valence is correlated, with any shells just under it, and the rest is frozen. It isn't extrapolated to a complete basis.", "thermal_terms": "An ideal gas at 1 bar, of rigid rotors with PBE0-D3(BJ)'s unscaled harmonic vibrations. The entropy of modes under about 100 cm⁻¹ is damped by Grimme's formula. Only one conformer counts, so entropies and free energies of floppy molecules are rough. All the methods share these terms, and the spin–orbit shift.", "charges_and_bond_orders": "Intrinsic charges and spin populations come from the DFT code's own form of intrinsic atomic orbitals, and bond orders are Wiberg–Mayer indices in similar orbitals.", "spin_orbit_coupling": "Its shift is that of self-consistent two-component PBE0, in a triple-zeta basis with spin–orbit core potentials on heavy atoms. A light degenerate radical has its first-order lowering instead, and a free F, Cl or Br atom has its hydride's shift plus that lowering (an atom's from the DFT code's built-in PBE atom)."}, "check_against_measurements": "This reaction counts as unchecked, as the check had too few cases like it. On 36 measured main-group bond enthalpies (nearly all to H, halogens or alkyls, and none of them to Ga or In), ωB97M-V is off by a mean of 10 kJ/mol (3.1%), and passes the marks that were set beforehand.", "check_of_the_search": "Of 139 random reactions that were searched again, with 2.5 times the effort and other random starts, 0 of 263 species and 2 of 32 saddles came out over 4 kJ/mol lower. The largest fall in a barrier was 41 kJ/mol (13%). The reaction enthalpies moved by a mean of 0.1 kJ/mol (0.04%). That leaves out 1 whose repeat hadn't ended.", "products_less_reactants": {"enthalpy_at_298_K_kJ_per_mol": {"ωB97M-V": 248.6, "PBE0-D3(BJ)": 233.6, "r²SCAN-D4": 220.0, "ωB97M(2)": 249.4, "CCSD(T)": 246.0}, "agreement": "The 5 values agree on its sign. They span 29 kJ/mol, or 12% of ωB97M-V's.", "its_parts_kJ_per_mol": {"ωB97M-V electronic energy": 254.2, "spin–orbit shift": 0.2, "PBE0-D3(BJ) zero-point energy": -4.0, "heating to 298 K": -1.8}, "PBE0-D3(BJ)_entropy_at_298_K_J_per_mol_K": 173, "ωB97M-V_Gibbs_energy_at_1_bar_kJ_per_mol": {"298 K": 197, "500 K": 159, "700 K": 121}, "D3(BJ)_dispersion's_part_of_PBE0's_value_kJ_per_mol": 11.4}, "the_broken_bond_in_PBE0-D3(BJ)": {"ligand": "SiCl3", "distances_Å": {"In–Si": 2.562}, "bond_order": 0.8, "relaxed_force_constant_N_per_m": 127, "ligand's_intrinsic_charge_e": -0.02, "ligand's_Bader_charge_e": -0.08, "electronic_energy_to_part_the_unrelaxed_fragments_kJ_per_mol": 240, "their_relaxation_afterwards_kJ_per_mol": {"the rest": -2, "the ligand": 0}}, "ceilings_on_the_rate": {"method": "A rough ceiling, as no path was searched: the equilibrium constant, times the rate at which the two products would rejoin if every collision of hard spheres 5 Å across did so, and at most kT/h. A barrier to rejoining, a change of spin or the need to line up makes the real rate lower, perhaps by powers of ten. It's the forward rate alone, in the high-pressure limit, so a small molecule at a reactor's pressure can be far slower, and a surface far faster. The rates aren't checked against measurements, and an error of 10 kJ/mol changes one 8-fold at 300 °C. The methods share their entropies, whose error can be tenfold too, and isn't in the spread.", "200 °C": {"log10_of_the_rate_per_s": {"ωB97M-V": -8.4, "PBE0-D3(BJ)": -6.8, "r²SCAN-D4": -5.3, "ωB97M(2)": -8.5, "CCSD(T)": -8.2}, "spread_across_methods_in_powers_of_ten": 3.2, "in_ωB97M-V": {"set_by": "the products' parting", "ΔH_kJ_per_mol": 246, "log10_of_the_prefactor_of_exp(−ΔH/RT)_per_s": 18.7}}, "300 °C": {"log10_of_the_rate_per_s": {"ωB97M-V": -3.6, "PBE0-D3(BJ)": -2.2, "r²SCAN-D4": -1.0, "ωB97M(2)": -3.7, "CCSD(T)": -3.4}, "spread_across_methods_in_powers_of_ten": 2.7, "in_ωB97M-V": {"set_by": "the products' parting", "ΔH_kJ_per_mol": 244, "log10_of_the_prefactor_of_exp(−ΔH/RT)_per_s": 18.7}}, "400 °C": {"log10_of_the_rate_per_s": {"ωB97M-V": -0.2, "PBE0-D3(BJ)": 1.0, "r²SCAN-D4": 2.0, "ωB97M(2)": -0.3, "CCSD(T)": 0.0}, "spread_across_methods_in_powers_of_ten": 2.3, "in_ωB97M-V": {"set_by": "the products' parting", "ΔH_kJ_per_mol": 243, "log10_of_the_prefactor_of_exp(−ΔH/RT)_per_s": 18.6}}}, "species": [{"species": "In(SiCl3)Cl2", "name": "dichloro(trichlorosilyl)indium", "formula": "Cl5InSi", "spin": "singlet", "starts_relaxed": {"by the learned potential": 24, "by DFT, until clearly higher": 3}, "in_PBE0-D3(BJ)": {"bonds_to_the_centre": [{"ligand": "SiCl3", "count": 1, "distances_Å": {"In–Si": 2.562}, "bond_order": 0.8, "relaxed_force_constant_N_per_m": 127, "ligand's_intrinsic_charge_e": -0.02}, {"ligand": "Cl", "count": 2, "distances_Å": {"In–Cl": 2.316}, "bond_order": 0.92, "relaxed_force_constant_N_per_m": 210, "ligand's_intrinsic_charge_e": -0.37}], "angles_degrees": {"Cl–In–Cl": [113], "Cl–In–Si": [123]}, "centre's_charge_e": {"intrinsic": 0.75, "Bader": 1.24}, "dipole_moment_D": 2.11, "highest_filled_level_eV": -8.48, "orbital_gap_eV": 5.93, "zero_point_energy_kJ_per_mol": 21.7, "entropy_at_298_K_J_per_mol_K": 459, "strongest_harmonic_infrared_bands_[cm⁻¹,km/mol]": [[136, 16], [362, 65], [374, 64], [521, 85], [594, 261]], "atoms_Å": "In 0.000 0.000 0.000; Cl 1.944 0.679 -3.138; Si 1.008 -0.865 -2.191; Cl 2.363 -2.337 -1.824; Cl -0.455 -1.597 -3.402; Cl -2.066 1.039 0.122; Cl 1.069 -0.160 2.049"}}, {"species": "InCl2", "name": "indium dichloride", "formula": "Cl2In", "spin": "doublet", "⟨S²⟩_in_ωB97M-V": 0.755, "starts_relaxed": {"by the learned potential": 8, "by DFT, until clearly higher": 3}, "in_PBE0-D3(BJ)": {"bonds_to_the_centre": [{"ligand": "Cl", "count": 2, "distances_Å": {"In–Cl": 2.352}, "bond_order": 0.95, "relaxed_force_constant_N_per_m": 178, "ligand's_intrinsic_charge_e": -0.36}], "angles_degrees": {"Cl–In–Cl": [119]}, "centre's_charge_e": {"intrinsic": 0.72, "Bader": 1.12}, "centre's_intrinsic_spin_population": 0.67, "dipole_moment_D": 2.57, "highest_filled_level_eV": -7.11, "orbital_gap_eV": 2.65, "zero_point_energy_kJ_per_mol": 4.5, "entropy_at_298_K_J_per_mol_K": 312, "strongest_harmonic_infrared_bands_[cm⁻¹,km/mol]": [[320, 19], [349, 82]], "atoms_Å": "In 0.000 0.000 0.000; Cl -2.211 -0.617 0.513; Cl 1.285 -1.389 -1.397"}}, {"species": "SiCl3", "name": "trichlorosilyl radical", "formula": "Cl3Si", "smiles": "Cl[Si](Cl)Cl", "spin": "doublet", "⟨S²⟩_in_ωB97M-V": 0.752}], "run_times": ["search over shapes, conformers and spins, with the learned potential OrbMol-v2, 3 runs (3 to 7 atoms): 11 to 20 s each on 4 vCPUs (AMD EPYC).", "PBE0-D3(BJ) relaxations and vibrations, in the DFT code (7 atoms): 485 s on 8 vCPUs (Intel Xeon).", "single points in four functionals, with PBE0's charges and bond orders, in the DFT code (7 atoms): 65 s on 8 vCPUs (AMD EPYC).", "PBE0-D3(BJ) relaxations and vibrations, in the DFT code, 2 runs (3 to 4 atoms): 72 to 102 s each on 4 vCPUs (AMD EPYC).", "single points in four functionals, with PBE0's charges and bond orders, in the DFT code, 2 runs (3 to 4 atoms): 17 to 43 s each on 4 vCPUs (AMD EPYC).", "PBE0 single points without and with spin–orbit coupling, in the DFT code, 3 runs (3 to 7 atoms): 14 to 23 s each on 4 vCPUs (AMD EPYC).", "CCSD(T) in a triple-zeta basis, and MP2 in a quadruple-zeta one, in the DFT code (7 atoms): 64 s on 16 vCPUs (AMD EPYC).", "CCSD(T) in a triple-zeta basis, and MP2 in a quadruple-zeta one, in the DFT code, 2 runs (3 to 4 atoms): 14 to 16 s each on 8 vCPUs (AMD EPYC).", "PBE0-D3(BJ) single points of the two unrelaxed fragments, in the DFT code (3 atoms): 8 s on 4 vCPUs (AMD EPYC)."]}